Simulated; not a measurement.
{"molecule": "WF5Cl", "what": "The cross section and rate for the ionisation of chloropentafluorotungsten by electrons, with its polarisability, in the gas", "formula": "ClF5W", "about": "Each species is calculated as one molecule in vacuum, in its lowest form found. Molecules are chosen to fill series, and some have never been made.", "series": ["The ions of MF5Cl, in the gas", "The ions of WF5X, in the gas", "The ions of WFₙCl, in the gas", "The ions of WF₆₋ₙClₙ, in the gas"], "method": {"structure": "The lowest form found of the neutral, a singlet, from starts that the learned potential OrbMol-v2 proposed. It was relaxed in ωB97X-D3(BJ), in PySCF.", "cross_section": "The binary-encounter-Bethe (BEB) model of Kim and Rudd (Phys. Rev. A 50, 3954), a formula with no fitted constant, on the binding and kinetic energies of Hartree–Fock orbitals from PySCF 2.15.1. Those are in def2-TZVP. The level with the largest share (95%) of the orbital that ωB97X-D3(BJ)'s ion lacks is moved to ωB97M-V's vertical ionisation energy, as is any that lies above that, and the others keep Hartree–Fock's energies, which are often too deep. The rates depend strongly on those levels, so they're rougher than the peak. It's the total over all the ions that a collision gives, but leaves out excitation followed by autoionisation. Orbitals of like energies are listed together. Atoms beyond Ne have that basis uncontracted, and SBKJC core potentials, after Huo and Kim (Chem. Phys. Lett. 319, 576). Ionisation from those cores is left out.", "on_G₀W₀'s_levels": "The same sum, on ωB97X-D3(BJ)'s orbitals in that basis, with their binding energies from PySCF's G₀W₀ (density-fitted, by analytic continuation), and with no level moved. Each estimates a band of the photoelectron spectrum, without spin–orbit coupling, though beyond about 20 eV a real band often breaks up into satellites. Levels that DFT puts deeper than 40 eV only keep DFT's energies, and are marked so. A level's make-up is Löwdin's, in the free atoms' orbitals.", "dipole_and_polarisability": "ωB97M-V without its VV10 term, in PySCF, with all electrons in x2c-TZVPPall and diffuse functions. The polarisability is the electronic part alone, from the dipole in small static fields."}, "checks_against_measurements": ["On 1 measured peak cross section of a transition metal's compound, BEB on Hartree–Fock's levels is off by 0.30 Å² (2.0%), but that is too few to judge. BEB on G₀W₀'s levels is off by 9.7%.", "The rates, and the cross sections away from the peak, aren't checked.", "On 23 measured first photoelectron bands of transition metals' compounds (mostly closed shells), G₀W₀ is off by a mean of 0.25 eV (2.6%) and at most 0.7 eV, which passes the limit of 5% that was set beforehand. Their deeper levels aren't checked.", "On 16 measured polarisabilities (of hydrides, halides, three metallocenes and OsO4), ωB97M-V is off by a mean of 0.31 Å³ (3.6%), which passes the limit of 6% that was set beforehand, as do its trends. It had no case like this one, so this counts as unchecked."], "vertical_ionisation_energy_eV": {"ωB97M-V": 12.9, "PBE0-D3(BJ)": 12.83, "r²SCAN-D4": 12.67, "B2GP-PLYP-D3(BJ)": 12.85, "CCSD(T)": 12.92}, "Hartree–Fock_orbitals_[binding_eV,kinetic_eV,electrons]": [[14.2, 29.0, 4, "moved to the ionisation energy"], [15.8, 39.3, 2], [18.3, 88.9, 6], [18.9, 87.1, 6], [19.5, 81.5, 6], [21.0, 72.0, 6], [21.6, 69.1, 2], [22.1, 78.1, 2], [22.7, 78.1, 2], [31.1, 16.4, 2], [43.8, 108.3, 6], [44.9, 103.3, 4], [62.1, 50.9, 6], [102.7, 37.3, 2], [717.2, 1013.4, 10]], "BEB_cross_section_Å²": {"15 eV": 0.318, "20 eV": 1.33, "30 eV": 4.49, "50 eV": 8.07, "70 eV": 9.57, "100 eV": 10.3, "200 eV": 9.39, "500 eV": 6.19, "1000 eV": 3.94}, "its_peak": {"eV": 111, "Å²": 10.3}, "BEB_rate_coefficient_for_Maxwellian_electrons_m³_per_s": {"kT = 2 eV": {"value": 4.3e-17, "with_the_methods'_highest_and_lowest_ionisation_energies": [4.2e-17, 4.9e-17]}, "kT = 3 eV": {"value": 5.6e-16, "with_the_methods'_highest_and_lowest_ionisation_energies": [5.6e-16, 6.1e-16]}, "kT = 5 eV": {"value": 5.6e-15, "with_the_methods'_highest_and_lowest_ionisation_energies": [5.6e-15, 5.9e-15]}, "kT = 10 eV": {"value": 4.3e-14, "with_the_methods'_highest_and_lowest_ionisation_energies": [4.3e-14, 4.4e-14]}}, "on_G₀W₀'s_levels": {"G₀W₀_levels_[binding_eV,kinetic_eV,electrons,make-up]": [[13.1, 33.1, 4, "85% Cl 3p"], [14.3, 46.9, 2, "65% Cl 3p, 28% F 2p"], [15.5, 90.7, 6, "99% F 2p"], [16.1, 89.0, 6, "99% F 2p"], [16.6, 76.6, 2, "90% F 2p"], [16.7, 84.6, 4, "96% F 2p"], [17.9, 74.7, 2, "77% F 2p"], [18.2, 65.7, 4, "69% F 2p, 28% W 5d"], [18.6, 66.2, 2, "71% F 2p, 29% W 5d"], [18.9, 78.0, 2, "75% F 2p"], [19.4, 79.2, 2, "74% F 2p"], [26.3, 16.6, 2, "89% Cl 3s"], [37.2, 109.8, 6, "94% F 2s"], [38.1, 104.0, 4, "83% F 2s"], [55.3, 50.4, 6, "96% W 5p", "DFT's"], [91.1, 37.5, 2, "98% W 5s", "DFT's"], [675.2, 1012.9, 10, "100% F 1s", "DFT's"]], "BEB_cross_section_Å²": {"15 eV": 0.293, "20 eV": 2.14, "30 eV": 6.12, "50 eV": 10.2, "70 eV": 11.9, "100 eV": 12.5, "200 eV": 11.2, "500 eV": 7.3, "1000 eV": 4.62}, "its_peak": {"eV": 105, "Å²": 12.5}, "BEB_rate_coefficient_for_Maxwellian_electrons_m³_per_s": {"kT = 2 eV": 5.2e-17, "kT = 3 eV": 7.6e-16, "kT = 5 eV": 7.8e-15, "kT = 10 eV": 5.8e-14}, "agreement": "Its first level, at 13.07 eV, is 1% above ωB97M-V's vertical ionisation energy without its spin–orbit shift. Its peak is 22% above that on Hartree–Fock's levels, and its rate at kT = 3 eV is 35% above theirs."}, "in_ωB97M-V": {"dipole_moment_D": 0.85, "mean_polarisability_Å³": 9.16}, "atoms_in_ωB97X-D3(BJ)_Å": "W 0.000 0.000 0.000; F -1.233 -1.309 -0.370; F 1.235 -0.868 -1.045; F 1.256 1.267 0.433; F -1.207 0.821 1.113; F 0.574 -1.003 1.436; Cl -0.703 1.226 -1.761", "run_times": ["ωB97X-D3(BJ) relaxations of a neutral species, with its vibrations, and its single points in four functionals and with spin–orbit coupling, and its ions at that structure, its Hartree–Fock orbitals and its dipole in small fields, in PySCF (7 atoms): 683 s on 8 vCPUs (AMD EPYC).", "ωB97X-D3(BJ) single points of a neutral and its cation, with the neutral's Hartree–Fock orbitals and G0W0 levels, in PySCF (7 atoms): 95 s on 8 vCPUs (AMD EPYC)."]}